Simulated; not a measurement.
{"formula": "HfNi9Zn2", "space_group": "P4/mmm", "property": "electric field gradients and quadrupole couplings", "method": {"name": "r²SCAN", "program": "our DFT code", "known_error": "In our tests on 74 crystals, none a known magnet or with a U, 83 quadrupole couplings lay typically 10% from the measured ones, but small ones can be far off, and in four salts with nearly degenerate d orbitals Fe's Mössbauer splittings were mostly 1.6 to 3 times too large."}, "notes": ["The gradients are for atoms at rest. Vzz is the tensor's principal value of largest size. A coupling is the size of eQVzz/h, for the isotope's tabulated quadrupole moment Q (Stone, IAEA, INDC(NDS)-0833, 2021). A site's number counts its element's sites in the structure's order.", "Spin–orbit coupling is left out, which can move the gradients at and beside Hf. In our tests it moved some heavy elements' by next to nothing, and Bi's in Bi₂Se₃ by over half.", "The gradient at Ni1, Ni2, Ni3 and Ni4 is less sure than the known error says. In our repeats of gradients over 0.3 × 10²¹ V/m² that passed our other checks, our DFT code's and VASP's sizes differed by over a quarter at 17 of 48 sites of Ni and 12 of 44 of Ir, against 4% of all others.", "The gradients are those of the magnetic state, whose order, uneven filling of the orbitals or slight distortion can give a site a gradient or an asymmetry that the structure's symmetry forbids. Where it makes a site's atoms differ, the largest is given. An NQR line leaves out the hyperfine field of that order, which would split it.", "The remaining notes are on the crystal's structure and ground state.", "r²SCAN can give a metal moments that are too large, or that the real one lacks, and can choose the wrong order."], "caution": "Some of these results are doubtful; see the notes after them.", "structure": {"cell": {"a": 3.615, "c": 10.611}, "sites": [["Hf", "1a", 0, 0, 0], ["Ni", "1c", 0.5, 0.5, 0], ["Ni", "2e", 0, 0.5, 0.5], ["Ni", "2h", 0.5, 0.5, 0.3376], ["Ni", "4i", 0, 0.5, 0.178], ["Zn", "2g", 0, 0, 0.3401]], "relaxed_in": "r²SCAN", "starting_structure": "a calculated one from the Alexandria database"}, "values": {"sites": {"Hf": {"Vzz_1e21_V_per_m2": 0.95, "asymmetry": 0.0, "isotope": "177Hf", "quadrupole_coupling_size_MHz": 77.3, "highest_NQR_line_MHz": 16.6}, "Ni1": {"Vzz_1e21_V_per_m2": -4.79, "asymmetry": 0.0, "isotope": "61Ni", "quadrupole_coupling_size_MHz": 18.8, "highest_NQR_line_MHz": 9.39}, "Ni2": {"Vzz_1e21_V_per_m2": -1.25, "asymmetry": 0.26, "isotope": "61Ni", "quadrupole_coupling_size_MHz": 4.89, "highest_NQR_line_MHz": 2.47}, "Ni3": {"Vzz_1e21_V_per_m2": 0.69, "asymmetry": 0.0, "isotope": "61Ni", "quadrupole_coupling_size_MHz": 2.71, "highest_NQR_line_MHz": 1.35}, "Ni4": {"Vzz_1e21_V_per_m2": -1.03, "asymmetry": 0.06, "isotope": "61Ni", "quadrupole_coupling_size_MHz": 4.04, "highest_NQR_line_MHz": 2.02}, "Zn": {"Vzz_1e21_V_per_m2": 0.18, "asymmetry": 0.0, "Vzz_axis": "along c", "isotope": "67Zn", "quadrupole_coupling_size_MHz": 0.53, "highest_NQR_line_MHz": 0.159}}}, "ground_state": {"method": "r²SCAN", "program": "our DFT code", "energy_above_hull_meV_per_atom": 22, "magnetic_order": "ferromagnetic", "kind_of_order_is_decided_in_this_method": false}, "notes_on_the_results": {"notes": ["At Hf, Ni1, Ni2, Ni3 and Ni4, a coarser mesh of k-points may change the gradient by up to a quarter, or by 0.04 × 10²¹ V/m² where it is small.", "The remaining notes are on the crystal's structure and ground state.", "The magnetic order is undecided, since the lowest states are too close to rank with confidence."]}, "run_times": {"this_property": ["Our DFT code, r²SCAN single point with electric field gradients, 2 runs (12 atoms, spin-polarised): 24 s (600 k-points) and 1.7 min (1,296 k-points) on 16 vCPUs."]}}